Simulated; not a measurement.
{"formula": "Ag4InGa2", "space_group": "Cmmm", "property": "orbital make-up of the electronic states", "method": {"name": "r²SCAN, with Löwdin's projections of the states", "program": "our DFT code", "known_error": "In our tests on 61 crystals, our DFT code and VASP agreed within 0.05 eV on a centre and 1 point on a share nine times in ten, but another choice of orbitals often changes a share by 10 to 60% of itself, and typically moves a centre by 0.1 eV, or by 0.3 for an early metal's d and 0.7 for a metal's p."}, "notes": ["Our DFT code projects the states on free atoms' orbitals, made orthogonal by Löwdin's method, and our own script averages over energy, so counts and shares are approximate.", "A shell's centre is the mean energy of the middle 80% of its filled states, over all its element's atoms, and its marks are the means around their 10% and 90% points. Its count includes its share of the bonds, so a formally empty shell has one too.", "Energies are from the Fermi level, and states are counted down to −12 eV, or −17 for In 5s, In 5p, Ga 4s and Ga 4p. A shell may have gaps between its marks, so its centre is a mean and needn't be a level. Weight in a distant band can pull a mark far out, and the centre too.", "Densities of states are of both spins, and are converged to about 5%, except beside narrow peaks and in dips. Those at the Fermi level are averaged over about 0.1 eV, so beside a steep edge they take in its tail.", "The rest of the states lies in shells that aren't named, such as most elements' outer s, or in no orbital, as between the atoms. Most metals' empty p shells aren't projected on, so their neighbours' counts and shares take in part of that weight.", "These states are calculated without spin–orbit coupling, which would split In 5p."], "structure": {"cell": {"a": 8.918, "b": 9.986, "c": 2.938}, "sites": [["Ag", "4e", 0.25, 0.25, 0], ["Ag", "4h", 0.283, 0, 0.5], ["In", "2a", 0, 0, 0], ["Ga", "4j", 0, 0.3163, 0.5]], "relaxed_in": "r²SCAN", "starting_structure": "a calculated one from the Alexandria database"}, "values": {"filled_shells": {"Ag 4d": {"electrons_per_atom": 9.8, "centre_eV": -5.24, "lower_mark_eV": -6.4, "upper_mark_eV": -4.0}, "In 5s": {"electrons_per_atom": 1.3, "centre_eV": -5.41, "lower_mark_eV": -8.5, "upper_mark_eV": -1.4}, "In 5p": {"electrons_per_atom": 2.2, "centre_eV": -3.47, "lower_mark_eV": -7.5, "upper_mark_eV": -0.5}, "Ga 4s": {"electrons_per_atom": 1.4, "centre_eV": -6.3, "lower_mark_eV": -9.1, "upper_mark_eV": -1.7}, "Ga 4p": {"electrons_per_atom": 2.3, "centre_eV": -3.36, "lower_mark_eV": -7.3, "upper_mark_eV": -0.5}}, "states_at_the_fermi_level_per_eV_per_atom": 0.32, "mean_states_per_eV_per_atom_in_ranges_from_the_fermi_level": {"−1.5 to 0 eV": 0.32, "−0.3 to 0 eV": 0.29, "0 to 0.3 eV": 0.32, "0 to 1.5 eV": 0.28}, "shares_at_the_fermi_level_percent": {"Ga 4p": 39, "In 5p": 21, "Ag 4d": 11, "Ga 4s": 7, "In 5s": 3, "the rest": 19}, "states_at_the_fermi_level_per_eV_per_atom_of_its_element": {"Ag 4d": 0.061, "In 5s": 0.08, "In 5p": 0.48, "Ga 4s": 0.082, "Ga 4p": 0.44}}, "ground_state": {"method": "r²SCAN", "program": "our DFT code", "energy_above_hull_meV_per_atom": 63, "magnetic_order": "none"}, "notes_on_the_results": {"notes": ["Within 1.5 eV of the Fermi level the density of states, per eV and atom and averaged over about 0.1 eV, is highest (0.36) at −0.60 eV. Within 1.5 eV of the Fermi level it is lowest (0.24) at +1.10 eV."]}, "run_times": {"this_property": ["Our DFT code, r²SCAN single point with density of states (7 atoms, 432 k-points, 2,200-point k-mesh for the density of states): 24 s on 16 vCPUs (Intel Xeon)."]}}